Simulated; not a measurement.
{"formula": "MgIn19", "space_group": "P4/mmm", "property": "optical response and colour of a metal", "method": {"name": "r²SCAN", "program": "dft", "known_error": "In our tests on 21 metals, its reflectance near 633 nm missed the measured one by 4 percentage points in the median, but by 19 to 28 in copper, TiN and AuAl₂, and in an earlier test by 38 in VN."}, "notes": ["The spectrum is that of independent particles, without local fields or spin–orbit coupling. The free electrons' damping isn't calculated, but taken as 0.1 eV. The transitions between bands are smeared by 0.1 eV, and their lifetimes, which would smooth peaks and dips, are left out.", "A reflectance is a flat surface's at normal incidence, and the colour is that of its mirror reflection in daylight. They and ε are means over polarisations. The film is free-standing and has that mean ε, and the sunlight is AM1.5G. The sphere is far smaller than the wavelength, and a value for a range is a mean over photon energy.", "The lowest plasmon is taken as the first energy at which ε₁ rises through zero with an ε₂ under 2, or under 5 if that zero is sharp. The strongest peak of energy loss can lie far higher. Over 8 eV ε₁ often grazes zero, so the plasmon can be many eV wide, and another zero could have counted. Its energy hasn't been tested against measurement."], "values": {"unscreened_plasma_energy_of_free_electrons_eV": 8.27, "least_unscreened_plasma_energy_over_polarisations_eV": 7.81, "polarisation_of_plasmon_and_onset": "none, as they are those of the mean ε", "lowest_plasmon_eV": 11.1, "interband_onset_eV": null, "reflectance_percent": {"450 nm": 91, "550 nm": 90, "633 nm": 90, "650 nm": 90}, "permittivity_at_633_nm": {"ε1": -42, "ε2": 16}, "interband_ε2": {"0.5 eV": 157, "0.75 eV": 64, "1 eV": 43, "1.25 eV": 39, "1.5 eV": 40, "2 eV": 14, "3 eV": 4.0, "5 eV": 0.86}, "plasmonic_quality_−ε1/ε2_at_633_nm": 2.7, "colour_CIELAB": {"L*": 96, "a*": 0, "b*": 0, "C*": 0}, "sunlight_absorbed_by_an_opaque_piece_percent": 10, "daylight_through_a_10_nm_film_percent": 14, "width_of_hyperbolic_range_eV": 0.0, "absorption_of_a_small_sphere_in_water_um2_per_um3": {"400 to 700 nm": 3.4, "700 to 1350 nm": 1.0}, "mean_interband_ε2_from_800_to_2500_nm": 58}, "structure": {"cell": {"a": 4.666, "c": 23.782}, "sites": [["Mg", "1a", 0, 0, 0], ["In", "1c", 0.5, 0.5, 0], ["In", "2e", 0, 0.5, 0.5], ["In", "2g", 0, 0, 0.1958], ["In", "2g", 0, 0, 0.3985], ["In", "2h", 0.5, 0.5, 0.1955], ["In", "2h", 0.5, 0.5, 0.3985], ["In", "4i", 0, 0.5, 0.095], ["In", "4i", 0, 0.5, 0.2972]], "relaxed_in": "r²SCAN", "starting_structure": "a guess, made by putting other elements into another crystal's structure, and relaxing or resizing it with learned potentials"}, "ground_state": {"method": "r²SCAN", "program": "dft", "energy_above_hull_meV_per_atom": 22, "magnetic_order": "none"}, "notes_on_the_results": {"notes": ["The free electrons' plasma energy is 8.27 eV (8.5 across c and 7.8 along c). With the transitions between bands, the lowest plasmon lies at 11.10 eV, where the mean ε₁ rises through zero and ε₂, with the free electrons' part, is 0.06.", "The mean ε₂ of the transitions between bands is already over 1 at 0.3 eV, the lowest energy that is looked at, so no onset is given. But it falls under 1 higher up. Counting only energies below 5 eV, it stays there longest from 4.77 eV, and that stretch lasts up to 20 eV, as far as is looked. A clear window, in which it stays under 1 just above the plasmon, is looked for only where the plasmon lies under 5 eV.", "The absorption of a small sphere of it in water has no strong, clear peak between 0.5 and 5 eV, but rises to 70 μm² per μm³ by 5 eV. The sphere's plasmon needs ε₁ near −3.5 and a small ε₂.", "The remaining notes are on the crystal's structure and ground state.", "Another structure of this formula, one built by analogy with a form of MgCd₄In₁₅, in space group P4/mmm, which starts out like the crystal and relaxes to a lower minimum, lies 5 meV per atom below the crystal."]}, "run_times": {"this_property": ["r²SCAN single point with independent-particle optics (20 atoms, 128 k-points, 64-point k-mesh for the optics, 277 bands, k·p interpolation between the k-points): 12 min on 4 vCPUs (Intel Xeon)."]}}